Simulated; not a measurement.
{"formula": "TaV2Ru3", "space_group": "P4/mmm", "property": "Mössbauer parameters", "of": {"nucleus": "99Ru"}, "method": {"name": "r²SCAN", "program": "dft", "known_error": "In our tests its isomer shifts missed 11 measured ones by 0.06 mm/s on average, of a range of 1.9."}, "notes": ["The parameters are for atoms at rest. Velocities are for the γ ray of 89.4 keV. The coupling is eQVzz, for the excited level's tabulated quadrupole moment Q of +231 mb (Stone, IAEA, INDC(NDS)-0833, 2021). A site's number counts its element's sites in the structure's order.", "The isomer shift is against Ru metal, from the density at the nucleus by a straight line that is fitted to the measured shifts of 11 sites. Four of those are complex ions, which we calculated in salts of our own choice. We haven't compared this nucleus's calculated couplings with measured ones.", "Spin–orbit coupling is left out, which can move the gradients at and beside Ta. In our tests it moved some heavy elements' by next to nothing, and Bi's in Bi₂Se₃ by over half."], "structure": {"cell": {"a": 2.937, "c": 9.86}, "sites": [["Ta", "1a", 0, 0, 0], ["V", "2g", 0, 0, 0.3405], ["Ru", "1d", 0.5, 0.5, 0.5], ["Ru", "2h", 0.5, 0.5, 0.2004]], "relaxed_in": "r²SCAN", "starting_structure": "a calculated one from the Alexandria database"}, "values": {"sites": {"Ru1": {"isomer_shift_mm_per_s": 0.11, "quadrupole_coupling_mm_per_s": -0.01, "Vzz_1e21_V_per_m2": -0.153, "asymmetry": 0, "Vzz_axis": "along c"}, "Ru2": {"isomer_shift_mm_per_s": 0.07, "quadrupole_coupling_mm_per_s": -0.38, "Vzz_1e21_V_per_m2": -4.88, "asymmetry": 0, "Vzz_axis": "along c"}}, "mean_isomer_shift_mm_per_s": 0.08}, "ground_state": {"method": "r²SCAN", "program": "dft", "energy_above_hull_meV_per_atom": 47, "magnetic_order": "none"}, "notes_on_the_results": {"notes": ["By Löwdin's projections, Ru1's d orbitals hold 7.33 electrons, and dxy + dx²−y² − (dxz + dyz)/2 − dz² is +0.03, with z along the axis of Vzz; Ru2's d orbitals hold 7.31 electrons, and dxy + dx²−y² − (dxz + dyz)/2 − dz² is −0.08, with z along the axis of Vzz. These counts move charge from anions to cations, so they compare only between sites with like neighbours, and to about 0.03 electron. A positive imbalance makes Vzz more positive, but uneven p orbitals, which aren't counted, often outweigh it."]}, "run_times": {"this_property": ["r²SCAN single point with electric field gradients (6 atoms, 4,704 k-points): 13 s on 16 vCPUs (AMD EPYC).", "r²SCAN single point with electric field gradients (6 atoms, 2,250 k-points): 24 s on 4 vCPUs (AMD EPYC).", "r²SCAN single point (6 atoms, 1,014 k-points): 16 s on 4 vCPUs (AMD EPYC).", "Together these used 6.1 vCPU-minutes."]}}